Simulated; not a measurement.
{"property": "adsorption energy", "adsorbate": "Zr(NMe2)4", "adsorbate_name": "tetrakis(dimethylamido)zirconium", "adsorbate_formula": "C8H24N4Zr", "surface": "amorphous SiO₂ with 4.1 OH per nm²", "series": ["Adsorption of compounds of Zr on amorphous SiO₂ with 4.1 OH per nm², changing the ligands", "Adsorption of the compounds M(NMe2)4 on amorphous SiO₂ with 4.1 OH per nm², changing the central atom M", "Adsorption of Zr(NMe2)4 on hydroxylated amorphous oxides, changing the oxide", "Adsorption of Zr(NMe2)4 on hydroxylated SiO₂, changing its form and face", "Adsorption of Zr(NMe2)4 on the metals, nitrides and oxides that meet in selective deposition, changing the surface", "Adsorption of Zr(NMe2)4 on amorphous SiO₂, changing how the surface is ended"], "definition": "The energy of the slab with one adsorbate, less those of the relaxed clean slab and the free adsorbate, so that a negative one means binding. It has no zero-point, thermal or spin–orbit term.", "method": "Plane-wave PAW DFT, with a dipole correction and Gaussian smearing of 0.01 eV, extrapolated to none. r²SCAN+rVV10 relaxed the slabs at a cutoff of 570 eV with the Γ point. rev-vdW-DF2, RPBE-D3, HSE06-D3 and ωB97M-V are self-consistent single points on those structures, at 510 eV (570 for ωB97M-V). D3 is the dftd3 library's, with zero damping for RPBE and Becke–Johnson damping for HSE06. The free adsorbate is in a box, at Γ, relaxed from a conformer that the learned potential OrbMol chose. The DFT code's cutoffs are the middle of a smooth edge, and its single points have its search for lower electronic states. The slab's runs have no spin, and that with the adsorbate was tested for a magnetic state.", "slab": "The slab was cut from a glass that the learned potential PET-MAD-S 1.6 quenched from the melt, and that r²SCAN+rVV10 relaxed to zero stress. Its lower part is held, and the cut bonds there are capped with H or OH. That potential chose which silanols to condense, and annealed the top, and r²SCAN+rVV10 then chose among several forms. Its cell has 60 O, 29 Si and 12 H, and one adsorbate on one side, which is 0.69 per nm².", "search": "The learned potential PET-MAD with D3 and another learned potential proposed poses from 240 starts and 48 further moves. DFT took a few steps in 13 trials, and went on to relax 9. The search was for the whole molecule, and didn't look for its reactions, whose products may lie much lower. One of DFT's starts was a structure from a separate study on the same slab. Starts were put in contact, so a barrier may lie between the gas and a structure here.", "known_errors": "Against 14 measured energies of small molecules on hydroxylated silica, r²SCAN+rVV10 failed our check. It missed them by 0.51 eV on average (95% of their mean), mostly binding too strongly, and changes between like cases by 0.30 eV (326%). The other methods' errors in the energies were 83% in rev-vdW-DF2, 78% in RPBE-D3, 101% in HSE06-D3 and 93% in ωB97M-V. All but one of those cases set a powder against the best site of a small patch of glass, which has deep hollows and strained Si. They leave out additions across a Si–O bond, by a rule made after the first results. On quartz, the one crystal, r²SCAN+rVV10's error was 5%. None of those adsorbates had Zr. In 76 adsorptions of molecules on silicon and, less often, its oxide and nitride, mostly weak ones, the mean differences from our values corrected to CCSD(T) were 8% (0.05 eV) for r²SCAN+rVV10, 10% for rev-vdW-DF2, 12% for ωB97M-V, 15% for RPBE-D3 and 17% for HSE06-D3. In 70 random cases, two searches that were at least as thorough as this one differed by over 0.05 eV in five (by up to 1.2 eV, or about 50%), and in a sixth only one of them found a minimum with the molecule whole. So a lower structure is missed in a few per cent or more. In 25 cases, 1.3 to 2 times the area moved the energy by 0.02 eV on average (1%), and 0.19 at most. In 27 cases on nine crystalline faces, a slab half as thick again moved it by 0.01 eV on average (1%) and 0.08 at most, but on rutile TiO₂(110) the thickness moved it by up to 0.3 eV (12%). ", "notes": ["This is one patch of 1.5 nm² of one glass, whose sites differ from each other and from other patches'. It has strained small rings, and hollows about 5 Å deep.", "The energies here count from a higher, metastable form."], "adsorption_energy_eV": {"r²SCAN+rVV10": -1.39, "rev-vdW-DF2": -1.27, "RPBE-D3": -1.41, "HSE06-D3": -1.42, "ωB97M-V": -1.29}, "agreement": "The 5 functionals agree on the sign. They span 0.15 eV, or 11% of r²SCAN+rVV10's value.", "lower_product_from_another_start": {"about": "So in r²SCAN+rVV10 the whole adsorbate is at best metastable. The barrier to this wasn't calculated and may be high, and other products may lie lower.", "binding": "It has become C8H26N4Zr (with H2 from the slab, bonded to the surface's O). Within the slab 3 O–H bonds opened and 1 O–H bond formed.", "energy_from_the_same_zero_eV": {"r²SCAN+rVV10": -3.61, "rev-vdW-DF2": -3.34, "RPBE-D3": -3.34, "HSE06-D3": -3.57, "ωB97M-V": -3.75}}, "log10_of_the_desorption_rate_per_s": {"about": "Only an estimate, which takes the binding energy for the barrier. Its prefactor of 1e16 per second is assumed, and could be off by two or three powers of ten. Each 0.1 eV of error in the energy is about another, and r²SCAN+rVV10 mostly binds too strongly, so the true rate is probably higher, and may lie outside the range. A reaction may come first.", "150 °C": {"r²SCAN+rVV10": -1, "range_over_the_functionals": [-1, 1]}, "300 °C": {"r²SCAN+rVV10": 4, "range_over_the_functionals": [4, 5]}}, "in_r²SCAN+rVV10": {"geometry": {"about": "A bond here is a distance within 0.4 Å of the sum of two covalent radii, or 0.3 Å with H.", "binding": "No atom of it is within bonding distance of the surface. It accepts 2 hydrogen bonds.", "hydrogen_bonds_ang": [{"surface O–H···N": 1.61}, {"surface O–H···N": 1.75}], "height_of_its_lowest_C_over_the_outermost_O_ang": 0.1, "its_most_changed_bonds_free_and_adsorbed_ang": {"Zr–N": [[2.058, 2.131], [2.058, 2.015], [2.058, 2.087], [2.059, 2.045]], "C–N": [[1.443, 1.465], [1.448, 1.466], [1.448, 1.46], [1.443, 1.454]]}, "largest_move_in_the_slab_but_for_H_ang": {"O": 0.18}, "shortest_distance_to_its_periodic_images_ang": 4.78}, "parts_of_the_energy_eV": {"straining_the_slab": 0.32, "straining_the_adsorbate": 0.25, "between_its_periodic_images_without_the_slab": -0.01, "joining_the_two_in_those_shapes": -1.95}, "rVV10's_term_within_the_whole_eV": -0.54, "bader_charges_e": {"net_on_the_adsorbate's_atoms": 0.19, "at_its_closest_bonds_before_and_after": {"surface H (which had bonds to 1 O)": [0.63, 0.62], "adsorbate N (which had bonds to 2 C and 1 Zr)": [-1.26, -1.25]}}, "dipole_of_the_free_adsorbate_debye": 0.03, "shift_of_the_vacuum_level_on_adsorption_eV": -0.86, "other_relaxed_structures": [{"binding": "Its Zr is bonded to 2 O of the surface; 1 of its N is bonded to 1 Si of the surface.", "closest_bonds": ["adsorbate Zr (which had bonds to 4 N) to surface O (which had bonds to 2 Si), 2.51 Å", "adsorbate N (which had bonds to 2 C and 1 Zr) to surface Si (which had bonds to 4 O), 1.93 Å"], "energy_from_the_same_zero_eV": -1.13}, {"binding": "Its Zr is bonded to 1 O of the surface.", "closest_bonds": ["adsorbate Zr (which had bonds to 4 N) to surface O (which had bonds to 1 H and 1 Si), 2.55 Å"], "energy_from_the_same_zero_eV": -1.11}], "structure": {"about": "In Å, from the slab's nearest atom, with z along the outward normal.", "cell_ang": [[12.048, 0.0, 0.0], [-0.184, 12.041, 0.0], [0.0, 0.0, 35.0]], "adsorbate": ["Zr 1.14 -2.24 1.76", "C 3.80 -3.02 0.86", "N 2.44 -3.54 0.94", "C 2.31 -4.85 0.35", "H 4.51 -3.68 1.37", "H 4.14 -2.91 -0.18", "H 3.87 -2.03 1.33", "H 2.53 -4.81 -0.72", "H 1.29 -5.23 0.46", "H 3.01 -5.57 0.80", "C 2.87 -2.41 4.43", "N 1.68 -2.00 3.72", "C 0.70 -1.39 4.60", "H 2.65 -3.13 5.22", "H 3.58 -2.87 3.74", "H 3.37 -1.55 4.90", "H -0.21 -1.14 4.06", "H 1.09 -0.47 5.06", "H 0.41 -2.07 5.42", "C 2.34 -0.10 -0.16", "N 1.32 -0.31 0.87", "C 1.27 0.84 1.78", "H 2.37 -0.96 -0.84", "H 3.34 0.04 0.27", "H 2.12 0.79 -0.75", "H 0.51 0.69 2.55", "H 2.23 1.00 2.28", "H 1.02 1.76 1.24", "C -0.99 -4.11 2.48", "N -0.85 -2.85 1.75", "C -2.06 -2.05 1.80", "H -0.03 -4.64 2.52", "H -1.33 -3.94 3.51", "H -1.70 -4.79 1.98", "H -1.89 -1.07 1.35", "H -2.90 -2.52 1.27", "H -2.39 -1.88 2.84"], "nearest_atoms_of_the_slab": ["H 0.00 0.00 0.00", "H -0.86 -3.57 0.15", "H -2.63 -0.08 -0.56", "O 2.01 2.24 -2.75", "O -4.84 -2.16 -0.26", "O -0.75 -4.19 -0.63", "O 3.01 -5.39 -3.16", "O 0.23 2.78 -0.99", "O -0.82 0.33 -0.55", "H -4.48 -1.25 -0.36", "Si 3.61 -6.74 -2.47", "O 2.52 -7.51 -1.55", "O 6.27 -4.24 -1.48", "O 4.81 -6.34 -1.49", "O -3.55 0.07 -0.83", "O 1.75 -0.39 -3.77", "Si 1.22 1.16 -3.69", "Si -0.77 1.60 -1.55", "Si 1.21 3.50 -2.06", "O -3.25 -3.93 -1.55", "O -0.28 1.17 -3.06", "Si -4.65 -3.08 -1.55", "Si 2.06 -4.68 -4.28", "Si -1.70 -4.24 -1.91", "O 0.57 -5.21 -4.03"]}}, "orbital_levels_from_the_vacuum_eV": {"about": "A thin slab's edges differ from a thick crystal's, and may be those of either face. An empty level within 1.2 eV of the vacuum is left out.", "r²SCAN+rVV10": {"clean_slab_over_the_whole_zone": {"highest_filled": -8.15, "lowest_empty": -1.94}, "free_adsorbate": {"highest_filled": -4.71}, "with_the_adsorbate_on_the_mesh": {"highest_filled": -5.08, "shares_of_those_on_the_adsorbate": [0.97]}}, "HSE06": {"clean_slab_over_the_whole_zone": {"highest_filled": -9.09, "lowest_empty": -1.75}, "free_adsorbate": {"highest_filled": -5.35}, "with_the_adsorbate_on_the_mesh": {"highest_filled": -5.7, "shares_of_those_on_the_adsorbate": [0.97]}}}, "runs_below": "They are those on the slab with its adsorbate, and any that ran out of memory. The references' had like inputs, and are left out with their warnings. The first steps were stopped after six on purpose, which the DFT code can call a failure.", "run_times": ["run in the DFT code that needed more memory, 6 runs: 66 to 423 s each on 8 vCPUs (AMD EPYC, Intel Xeon).", "relaxations with a learned potential, and not DFT (138 atoms): 48 s on one shared H100.", "search for poses with the learned potential PET-MAD-S 1.6.0 and D3 (138 atoms): 2,383 s on 16 vCPUs (AMD EPYC).", "r²SCAN+rVV10 first steps from several poses in the DFT code, 4 runs (138 atoms): 241 to 560 s each on 8 vCPUs (AMD EPYC).", "r²SCAN+rVV10 relaxation, 9 runs (138 atoms): 193 to 696 s each on 8 vCPUs (AMD EPYC).", "r²SCAN+rVV10 single point, 4 runs (138 atoms): 96 to 150 s each on 16 vCPUs (AMD EPYC, Intel Xeon).", "rev-vdW-DF2 and RPBE single points, 2 runs (138 atoms): 45 to 64 s each on 8 vCPUs (AMD EPYC).", "HSE06 single point (138 atoms): 284 s on 8 vCPUs (AMD EPYC).", "ωB97M-V single point (138 atoms): 514 s on 16 vCPUs (AMD EPYC).", "HSE06 single point (138 atoms): 15 s on one H200.", "ωB97M-V single point (138 atoms): 27 s on one H200."]}